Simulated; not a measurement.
{"formula": "La2AuAs", "space_group": "Cmcm", "property": "optical response and colour of a metal", "method": {"name": "r²SCAN+rVV10", "program": "dft", "known_error": "In our tests on 21 metals, its reflectance near 633 nm missed the measured one by 4 percentage points in the median, but by 19 to 28 in copper, TiN and AuAl₂, and in an earlier test by 38 in VN."}, "notes": ["The spectrum is that of independent particles, without local fields or spin–orbit coupling. The free electrons' damping isn't calculated, but taken as 0.1 eV. The transitions between bands are smeared by 0.1 eV, and their lifetimes, which would smooth peaks and dips, are left out.", "A reflectance is a flat surface's at normal incidence, and the colour is that of its mirror reflection in daylight. They and ε are means over polarisations. The film is free-standing and has that mean ε, and the sunlight is AM1.5G. The sphere is far smaller than the wavelength, and a value for a range is a mean over photon energy. The dip is the lowest clear local minimum from 390 to 750 nm, and its place is only rough.", "r²SCAN+rVV10 puts the filled d bands of Au too high, so any transitions from them begin too low, in a true metal by some tenths of an eV. r²SCAN+rVV10 misplaces the f levels of La, so the transitions from or to them are unreliable.", "The lowest plasmon is taken as the first energy at which ε₁ rises through zero with an ε₂ under 2, or under 5 if that zero is sharp. The strongest peak of energy loss can lie far higher. Over 8 eV ε₁ often grazes zero, so the plasmon can be many eV wide, and another zero could have counted. Its energy hasn't been tested against measurement."], "values": {"unscreened_plasma_energy_of_free_electrons_eV": 2.74, "least_unscreened_plasma_energy_over_polarisations_eV": 1.11, "polarisation_of_plasmon_and_onset": "along c", "lowest_plasmon_eV": 11.15, "interband_onset_eV": null, "reflectance_percent": {"450 nm": 35, "550 nm": 35, "633 nm": 31, "650 nm": 32}, "permittivity_at_633_nm": {"ε1": 4.3, "ε2": 7.3}, "dip_in_reflectance": {"wavelength_nm": 620, "reflectance_percent": 30}, "interband_ε2": {"0.5 eV": 41, "0.75 eV": 26, "1 eV": 15, "1.25 eV": 11, "1.5 eV": 10, "2 eV": 7.2, "3 eV": 8.1, "5 eV": 7.7}, "colour_CIELAB": {"L*": 65, "a*": -4, "b*": -1, "C*": 5}, "sunlight_absorbed_by_an_opaque_piece_percent": 55, "daylight_through_a_10_nm_film_percent": 43, "width_of_hyperbolic_range_eV": 0.06, "absorption_of_a_small_sphere_in_water_um2_per_um3": {"400 to 700 nm": 17, "700 to 1350 nm": 11}, "mean_interband_ε2_from_800_to_2500_nm": 19}, "structure": {"cell": {"a": 4.188, "b": 24.567, "c": 4.444}, "sites": [["La", "4c", 0, 0.0668, 0.25], ["La", "4c", 0, 0.3119, 0.25], ["Au", "4c", 0, 0.4584, 0.25], ["As", "4c", 0, 0.1881, 0.25]], "relaxed_in": "r²SCAN+rVV10", "starting_structure": "a calculated one from the Alexandria database"}, "ground_state": {"method": "r²SCAN+rVV10", "program": "dft", "energy_above_hull_meV_per_atom": 44, "magnetic_order": "none"}, "notes_on_the_results": {"notes": ["The free electrons' plasma energy is 2.74 eV (3.1 along a, 1.1 along b and 3.4 along c). The plasmon is given for light polarised along c, where the crystal conducts best. That polarisation's ε₁ first rises through zero at 1.67 eV, but with an ε₂ of 6.5 that is too damped to count as a plasmon. The lowest zero that is sharp, or has little loss, is the plasmon at 11.15 eV.", "Up to 8 eV, the mean ε₂ of the transitions between bands has a local peak of 10 at 2.5 eV. For light polarised along c, the ε₂ of the transitions between bands is already over 1 at 0.3 eV, the lowest energy that is looked at, so no onset is given. A clear window, in which it stays under 1 just above the plasmon, is looked for only where the plasmon lies under 5 eV.", "At 633 nm, depending on the polarisation, it reflects 27% along a, 36% along b and 29% along c, a contrast of 10 points by the unrounded values.", "Between 0.5 and 5 eV, a small sphere of it in water absorbs with its most prominent peak at 1.71 eV, where its cross-section for each volume is 19 μm² per μm³ and ε is −2.2 + 6.4i for the polarisation that absorbs most. By 5 eV that cross-section has risen further, to 52. The sphere's plasmon needs ε₁ near −3.5 and a small ε₂.", "From 1.11 eV to 1.17 eV the crystal is hyperbolic: ε₁ is negative for one polarisation and positive for another, and in both larger in size than ε₂. The loss matters least at 1.13 eV, where ε is −9.8 + 18i along a, 8.9 + 7.9i along b and −12 + 11i along c. Its lower end is set by the positive ε₁, and just beyond it ε is 8.0 + 8.2i along b. Its upper end is set by the negative ε₁, and just beyond it ε is −9.9 + 9.9i along c."]}, "run_times": {"this_property": ["r²SCAN+rVV10 single point with independent-particle optics (8 atoms, 384 k-points, 192-point k-mesh for the optics, 169 bands, k·p interpolation between the k-points): 2.6 min on 4 vCPUs (AMD EPYC)."]}}